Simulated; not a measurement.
{"formula": "TcOI2", "space_group": "Immm", "property": "one free layer's structure and bands, and the energy to peel it off the crystal", "method": {"name": "r²SCAN+rVV10", "program": "dft", "known_error": "Layers with moments or a Hubbard U are all but untested against measurement, and in our tests of r²SCAN+rVV10 on others its exfoliation energies lay within the wide scatter of measurements for three crystals and 35% under the one measurement for a fourth, and of gapless layers only graphene has been compared, whose work function it put 0.3 eV too low."}, "notes": ["The layer's values leave out spin–orbit coupling.", "Without a Hubbard U, r²SCAN can turn an insulating oxide or halide with moments into a metal, so the real layer may have a gap.", "The shortest contact between the crystal's layers is I–I.", "The layer was relaxed with about 14 Å of vacuum between its images, keeping its symmetry, and wasn't tested for distortions or unstable vibrations. Its cell is converged to about 0.3% by its stress, with any steps made between relaxations in fixed cells.", "The space group and the ground state are the bulk crystal's, as are the sizes of the errors in the later notes, though their warnings about the method hold for the layer too."], "caution": "Some of these results are doubtful; see the notes after them.", "structure": {"free_layer": {"layer_group_in_its_standard_setting": "pmmm", "cell": {"a": 3.717, "b": 4.02, "gamma": 90.0}, "columns": ["element", "x", "y", "height_Å", "moment_within_its_sphere_μB"], "atoms": [["Tc", 0.0, 0.0, 0.0, 0.15], ["O", 0.5, 0.0, 0.0, 0.01], ["I", 0.0, 0.5, -1.862, 0.02], ["I", 0.0, 0.5, 1.862, 0.02]], "relaxed_in": "r²SCAN+rVV10"}, "bulk_crystal": {"cell": {"a": 3.716, "b": 4.054, "c": 13.231}, "sites": [["Tc", "2a", 0, 0, 0], ["O", "2b", 0, 0.5, 0.5], ["I", "4j", 0.5, 0, 0.3604]], "relaxed_in": "r²SCAN+rVV10", "starting_structure": "a calculated one from the Alexandria database"}}, "values": {"exfoliation_energy_meV_per_Å2": 19.0, "exfoliation_energy_meV_per_atom": 72, "layer_band_gap_eV": 0.0, "layer_states_at_fermi_level_per_eV_per_atom": 0.51, "layer_work_function_eV": 4.92, "layer_magnetic_order": "ferromagnetic", "layer_net_moment_μB_per_formula_unit": 0.32, "layer_thickness_between_outermost_nuclei_Å": 3.72, "layer_strain_when_freed_percent": {"least": -0.8, "greatest": 0.0}, "layer_spacing_in_the_crystal_Å": 6.62, "shortest_contact_between_layers_Å": 4.01}, "ground_state": {"method": "r²SCAN+rVV10", "program": "dft", "energy_above_hull_meV_per_atom": 86, "magnetic_order": "none"}, "notes_on_the_results": {"notes": ["Unlike the crystal, the free layer has moments, from a start with parallel spins, which alone was tried.", "The remaining notes are on the crystal's structure and ground state.", "The crystal's relaxation moved far from the starting structure.", "The crystal's relaxation began in space group C2/m with 4 atoms in the primitive cell, and ended within 0.03 Å of the higher symmetry of space group Immm."]}, "run_times": {"this_property": ["r²SCAN+rVV10 single point, 3 runs (4 atoms, 2,100 k-points): 19 to 43 s each on 16 vCPUs (Intel Xeon), summing to 86 s.", "r²SCAN+rVV10 single point, 4 runs (4 atoms, 210 k-points, cell with vacuum): from 11 s to 76 s (spin-polarised) on 4 vCPUs (Intel Xeon), summing to 2.5 min.", "r²SCAN+rVV10 relaxation in a fixed cell, 4 runs (4 atoms, 210 k-points, spin-polarised, cell with vacuum): from 15 s to 39 s (both of those: 4 steps) on 16 vCPUs (Intel Xeon), summing to 91 s.", "r²SCAN+rVV10 single point with band energies (4 atoms, 210 k-points, bands at 184 k-points, spin-polarised, cell with vacuum): 26 s on 16 vCPUs (Intel Xeon).", "Together these used 64 vCPU-minutes."]}}